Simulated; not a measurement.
{"formula": "RhGeTe4", "space_group": "Cmc2_1", "property": "electric field gradients and quadrupole couplings", "method": {"name": "r²SCAN+rVV10", "program": "dft", "known_error": "In our tests on 74 crystals, 83 quadrupole couplings of various elements lay typically 10% from the measured ones, and within 25% four times in five, though small ones can be far off."}, "notes": ["The gradients are for atoms at rest. Vzz is the tensor's principal value of largest size. A coupling is the size of eQVzz/h, for the isotope's tabulated quadrupole moment Q (Stone, IAEA, INDC(NDS)-0833, 2021). A site's number counts its element's sites in the structure's order.", "Spin–orbit coupling is left out, which can move the gradients at and beside Te. In our tests it moved some heavy elements' by next to nothing, and Bi's in Bi₂Se₃ by over half.", "At Rh, Te1, Te2, Te3 and Te4, a coarser mesh of k-points may change the gradient by up to a quarter, or by 0.04 × 10²¹ V/m² where it is small."], "caution": "Some of these results are doubtful; see the notes after them.", "structure": {"cell": {"a": 3.929, "b": 16.147, "c": 10.705}, "sites": [["Rh", "4a", 0, 0.1912, 0], ["Ge", "4a", 0, 0.259, 0.1981], ["Te", "4a", 0, 0.1351, 0.7597], ["Te", "4a", 0, 0.2038, 0.4335], ["Te", "4a", 0, 0.4119, 0.561], ["Te", "4a", 0, 0.441, 0.8124]], "relaxed_in": "r²SCAN+rVV10", "starting_structure": "a calculated one from the Open Quantum Materials Database"}, "values": {"sites": {"Rh": {"Vzz_1e21_V_per_m2": 0.82, "asymmetry": 0.86}, "Ge": {"Vzz_1e21_V_per_m2": -13.2, "asymmetry": 0.27, "Vzz_axis": "towards a neighbouring Rh", "isotope": "73Ge", "quadrupole_coupling_size_MHz": 62.6, "highest_NQR_line_MHz": 10.4}, "Te1": {"Vzz_1e21_V_per_m2": -20.1, "asymmetry": 0.25}, "Te2": {"Vzz_1e21_V_per_m2": 17.7, "asymmetry": 0.25}, "Te3": {"Vzz_1e21_V_per_m2": 40.5, "asymmetry": 0.32}, "Te4": {"Vzz_1e21_V_per_m2": 43.6, "asymmetry": 0.24}}}, "ground_state": {"method": "r²SCAN+rVV10", "program": "dft", "energy_above_hull_meV_per_atom": 52, "magnetic_order": "none"}, "notes_on_the_results": {"notes": ["By Löwdin's projections, Ge's p orbital along the axis of Vzz holds 0.94 electrons, and the two across it 0.76 each on average. These counts move charge from anions to cations, so they compare only between sites with like neighbours, and to about 0.03 electron. In our tests an imbalance of under 0.2 electron followed the gradient poorly.", "Where the asymmetry is near 1, Vzz's sign and axis say little.", "The remaining notes are on the crystal's structure and ground state.", "Another structure of this formula, one from Alexandria in space group C2/m, lies 20 meV per atom below the crystal."]}, "run_times": {"this_property": ["r²SCAN+rVV10 single point with electric field gradients, 2 runs (12 atoms): 11 s (270 k-points) and 57 s (640 k-points) on 16 vCPUs.", "r²SCAN+rVV10 single point (12 atoms, 270 k-points): 40 s on 16 vCPUs (Intel Xeon).", "Together these used 29 vCPU-minutes."]}}